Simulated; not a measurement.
{"material": "amorphous Al₂Sr₂O₅ on SiGe", "family": "amorphous insulators on silicon, germanium and other cubic channels", "design": {"channel": "SiGe", "host": "Sr", "guest": "Al", "share": 0.5, "nitrogen": 0}, "what": "one cell of amorphous Al₂Sr₂O₅", "formula": "Al24Sr24O60", "method": "Quenched from the melt with the learned potential PET-MAD, which also gave the vibrations, and relaxed with its cell in r²SCAN (our DFT code). The gap with vibrations is from one snapshot, so its difference from the gap at rest is noisy. A gap is at Γ. It passes over one filled level for every 20 anions, and up to as many empty ones that are spread over fewer than ten atoms. Our DFT code is version 0.2.0, and VASP is version 6.6.1, in our patched build r10. PET-MAD gives forces in two ways, as the gradient of its energy and by a quicker direct prediction, which needn't agree with it. This cell was quenched with the gradient, and the glasses in the method's own check against measurements with the direct forces. The optical permittivity is from r²SCAN in VASP.", "check_against_measurements": {"summary": "This method failed its check, against internal photoemission from one group on 12 channels and photoemission from seven groups on silicon. Between channels, a change in the insulator's conduction edge over the channel's valence edge was 0.68 eV off (root mean square), where 0.5 was allowed and predicting no change gives 0.70. A change of insulator was 0.69 eV off for electrons, against 0.64, and 0.87 for holes, against 0.92. Without silica, both were about twice as far off as predicting no change. Against internal photoemission, the conduction edges of insulators other than silica lay 0.5 eV too low on silicon, on average, and 0.5 eV too high on germanium. Barriers for holes were 0.7 eV too high on average, and Al₂O₃'s and HfO₂'s on silicon 0.9 to 2.3 eV too high. Nine of the alloy channels weren't compared, SiGe among them. The channel's gap, which the barrier for electrons subtracts, is unchecked, as are the density, the permittivity and the bonds.", "properties": {}}, "caveats": ["By our own rule, a cell is partly crystallised if its cations' strongest Bragg peak is over half a perfect crystal's. Glassy ones have 0.15 to 0.4 of it, and some lie between.", "The hybrid's gaps of these glasses can miss those of real films by about 2 eV either way. Silica's is 9.9 eV against a measured 8.9 (Afanas'ev and Stesmans, 2000)."], "quench_ps": 13.8, "partly_crystallised": false, "density_g_cm3": 3.701, "optical_permittivity_zz": 2.85, "gap_ev": {"r2scan": 3.53, "hse06": 4.513, "dielectric_dependent_pbe0": 6.152, "dielectric_dependent_pbe0_with_vibrations": 5.835}, "cations": {"Al": {"anions_around": 4.083, "median_bond_angstrom": 1.767}, "Sr": {"anions_around": 5.958, "median_bond_angstrom": 2.556}}, "largest_force_left_ev_angstrom": 0.029, "structure_from_learned_potential": {"lattice_angstrom": [[11.821, 0.0, 0.0], [0.0, 11.821, 0.0], [0.0, 0.0, 11.821]], "sites_fractional": [["Al", 0.4989, 0.7135, 0.1613], ["O", 0.516, 0.663, 0.4346], ["O", 0.3435, 0.289, 0.2311], ["Al", 0.6269, 0.092, 0.727], ["Sr", 0.8641, 0.6908, 0.6458], ["O", 0.5676, 0.1782, 0.0953], ["O", 0.0996, 0.1009, 0.4381], ["Sr", 0.3535, 0.1926, 0.7431], ["O", 0.6776, 0.6226, 0.597], ["O", 0.9309, 0.1984, 0.07], ["O", 0.2401, 0.0644, 0.2287], ["O", 0.0069, 0.187, 0.6452], ["O", 0.3383, 0.1374, 0.4348], ["O", 0.9176, 0.9389, 0.5758], ["Sr", 0.7072, 0.866, 0.2299], ["Al", 0.229, 0.0547, 0.3798], ["Sr", 0.282, 0.8492, 0.2107], ["O", 0.1523, 0.4141, 0.8088], ["Al", 0.6239, 0.7324, 0.5098], ["Al", 0.2959, 0.9116, 0.8471], ["O", 0.9007, 0.3817, 0.2068], ["Al", 0.1835, 0.101, 0.9546], ["Al", 0.8728, 0.2048, 0.9325], ["Sr", 0.1975, 0.5891, 0.0671], ["Sr", 0.0183, 0.0494, 0.1928], ["Sr", 0.7035, 0.7033, 0.9632], ["O", 0.5581, 0.3772, 0.9404], ["Sr", 0.1208, 0.8585, 0.551], ["O", 0.8483, 0.6707, 0.1149], ["O", 0.831, 0.0737, 0.8746], ["O", 0.3555, 0.8297, 0.9595], ["O", 0.176, 0.6818, 0.6549], ["Al", 0.0805, 0.2851, 0.7438], ["Al", 0.7616, 0.9424, 0.8834], ["O", 0.9462, 0.2907, 0.8323], ["Sr", 0.4713, 0.1358, 0.2766], ["O", 0.6885, 0.4626, 0.1201], ["O", 0.3038, 0.4232, 0.9608], ["O", 0.9425, 0.5075, 0.6733], ["Sr", 0.9934, 0.0031, 0.7603], ["Al", 0.4202, 0.7058, 0.9127], ["O", 0.8062, 0.5449, 0.3226], ["Al", 0.1697, 0.7061, 0.7994], ["Al", 0.0057, 0.3134, 0.1349], ["Sr", 0.8339, 0.3399, 0.6461], ["Sr", 0.3783, 0.6503, 0.6122], ["O", 0.3849, 0.4629, 0.7141], ["Al", 0.291, 0.4807, 0.8225], ["O", 0.62, 0.3496, 0.5951], ["O", 0.212, 0.0467, 0.6436], ["Sr", 0.9578, 0.4959, 0.8768], ["Al", 0.5993, 0.2344, 0.9622], ["Al", 0.8715, 0.8669, 0.4509], ["O", 0.0786, 0.401, 0.0376], ["Al", 0.6176, 0.2099, 0.5441], ["O", 0.839, 0.3301, 0.4336], ["O", 0.119, 0.7497, 0.1537], ["O", 0.2564, 0.911, 0.4074], ["O", 0.7472, 0.5181, 0.88], ["O", 0.6364, 0.6767, 0.1983], ["O", 0.4942, 0.8636, 0.1748], ["O", 0.5406, 0.8239, 0.5916], ["O", 0.4846, 0.6428, 0.0278], ["O", 0.5334, 0.7195, 0.8147], ["O", 0.2216, 0.2148, 0.0424], ["O", 0.5644, 0.1485, 0.8503], ["O", 0.0919, 0.2418, 0.2307], ["O", 0.1893, 0.2902, 0.6167], ["O", 0.3038, 0.5546, 0.4535], ["Sr", 0.7364, 0.2686, 0.2151], ["Sr", 0.6505, 0.4767, 0.439], ["O", 0.7298, 0.1479, 0.6325], ["Sr", 0.5043, 0.985, 0.9997], ["Sr", 0.3265, 0.3482, 0.4285], ["Sr", 0.0015, 0.8093, 0.9986], ["O", 0.3108, 0.0472, 0.9035], ["O", 0.643, 0.9482, 0.7791], ["Sr", 0.456, 0.4294, 0.1219], ["Sr", 0.1134, 0.5079, 0.5592], ["O", 0.4809, 0.4542, 0.3288], ["O", 0.1637, 0.8552, 0.8092], ["O", 0.6975, 0.909, 0.0125], ["O", 0.6253, 0.1888, 0.3972], ["O", 0.7461, 0.2811, 0.9679], ["O", 0.8502, 0.8302, 0.8428], ["O", 0.0805, 0.0069, 0.9949], ["Al", 0.6957, 0.4249, 0.978], ["Al", 0.1816, 0.333, 0.9515], ["O", 0.5176, 0.1234, 0.6251], ["O", 0.3791, 0.6516, 0.2287], ["Sr", 0.9883, 0.6651, 0.2868], ["O", 0.1569, 0.2072, 0.8491], ["Al", 0.5395, 0.8457, 0.7353], ["O", 0.3016, 0.6336, 0.849], ["Al", 0.4148, 0.584, 0.359], ["Al", 0.2291, 0.2116, 0.1892], ["Sr", 0.3984, 0.9748, 0.5499], ["Al", 0.9074, 0.4301, 0.3479], ["O", 0.0362, 0.4904, 0.3779], ["O", 0.967, 0.7533, 0.4634], ["O", 0.7317, 0.8103, 0.4429], ["O", 0.403, 0.9027, 0.7456], ["Al", 0.7522, 0.582, 0.1896], ["Sr", 0.5859, 0.489, 0.7416], ["O", 0.0813, 0.6525, 0.903], ["Sr", 0.8838, 0.121, 0.4781], ["Al", 0.1384, 0.1543, 0.573], ["O", 0.8775, 0.958, 0.3288]]}, "structure_after_r2scan": {"lattice_angstrom": [[11.886, -0.407, -0.031], [-0.407, 11.988, 0.263], [-0.031, 0.263, 11.704]], "sites_fractional": [["Al", 0.4953, 0.7096, 0.1662], ["O", 0.5075, 0.6695, 0.436], ["O", 0.3441, 0.2889, 0.2275], ["Al", 0.629, 0.0974, 0.7254], ["Sr", 0.8564, 0.6864, 0.6557], ["O", 0.5776, 0.1725, 0.0953], ["O", 0.1022, 0.0937, 0.4436], ["Sr", 0.3584, 0.1866, 0.7439], ["O", 0.6652, 0.6304, 0.6012], ["O", 0.9263, 0.1955, 0.071], ["O", 0.2319, 0.0634, 0.2303], ["O", 0.0136, 0.1817, 0.6434], ["O", 0.3369, 0.1357, 0.4338], ["O", 0.9153, 0.937, 0.58], ["Sr", 0.7113, 0.8586, 0.2258], ["Al", 0.225, 0.0498, 0.3823], ["Sr", 0.2834, 0.8437, 0.2189], ["O", 0.1576, 0.4124, 0.8008], ["Al", 0.6151, 0.7409, 0.5138], ["Al", 0.2967, 0.9102, 0.8522], ["O", 0.9082, 0.3844, 0.1967], ["Al", 0.1845, 0.097, 0.9532], ["Al", 0.8734, 0.2068, 0.93], ["Sr", 0.1905, 0.5811, 0.0809], ["Sr", 0.0138, 0.0452, 0.1835], ["Sr", 0.6993, 0.704, 0.9597], ["O", 0.566, 0.3736, 0.9396], ["Sr", 0.1154, 0.8609, 0.5659], ["O", 0.8397, 0.6897, 0.1226], ["O", 0.8257, 0.0795, 0.8731], ["O", 0.3546, 0.8244, 0.9636], ["O", 0.1769, 0.6824, 0.6556], ["Al", 0.0907, 0.2803, 0.739], ["Al", 0.7584, 0.9454, 0.8844], ["O", 0.9567, 0.2848, 0.8249], ["Sr", 0.4652, 0.1403, 0.272], ["O", 0.6911, 0.4671, 0.1155], ["O", 0.3068, 0.4209, 0.9621], ["O", 0.9359, 0.5101, 0.6659], ["Sr", 0.9872, 0.0043, 0.7669], ["Al", 0.4177, 0.7072, 0.917], ["O", 0.8061, 0.5342, 0.3175], ["Al", 0.1718, 0.7003, 0.802], ["Al", 0.0061, 0.3087, 0.1342], ["Sr", 0.8423, 0.3341, 0.6334], ["Sr", 0.3772, 0.652, 0.613], ["O", 0.3934, 0.4718, 0.7184], ["Al", 0.2961, 0.482, 0.8232], ["O", 0.6316, 0.3525, 0.5875], ["O", 0.2142, 0.0464, 0.6515], ["Sr", 0.9616, 0.4836, 0.8683], ["Al", 0.6075, 0.235, 0.9606], ["Al", 0.8702, 0.8668, 0.4553], ["O", 0.083, 0.3927, 0.0311], ["Al", 0.6207, 0.2155, 0.537], ["O", 0.8538, 0.3185, 0.4239], ["O", 0.1204, 0.7445, 0.1544], ["O", 0.2504, 0.909, 0.4141], ["O", 0.7552, 0.5298, 0.8766], ["O", 0.6283, 0.6652, 0.2079], ["O", 0.4978, 0.8564, 0.179], ["O", 0.5342, 0.8287, 0.5923], ["O", 0.4812, 0.6421, 0.0327], ["O", 0.5309, 0.7302, 0.8206], ["O", 0.2155, 0.2087, 0.043], ["O", 0.5716, 0.1513, 0.8486], ["O", 0.0914, 0.2398, 0.2323], ["O", 0.1996, 0.286, 0.6132], ["O", 0.2989, 0.5466, 0.4596], ["Sr", 0.7376, 0.2701, 0.2219], ["Sr", 0.6425, 0.4976, 0.4375], ["O", 0.7308, 0.1511, 0.6231], ["Sr", 0.5098, 0.9814, 0.0036], ["Sr", 0.322, 0.3438, 0.4286], ["Sr", 0.0051, 0.7993, 0.9944], ["O", 0.3092, 0.0427, 0.9107], ["O", 0.6431, 0.9553, 0.7778], ["Sr", 0.4612, 0.4345, 0.118], ["Sr", 0.1099, 0.517, 0.5526], ["O", 0.4728, 0.4626, 0.3318], ["O", 0.166, 0.8469, 0.8117], ["O", 0.6925, 0.9044, 0.013], ["O", 0.6182, 0.1986, 0.3897], ["O", 0.7558, 0.2913, 0.9591], ["O", 0.8461, 0.84, 0.8479], ["O", 0.0719, 0.0035, 0.9854], ["Al", 0.7037, 0.4291, 0.9749], ["Al", 0.1836, 0.3282, 0.9494], ["O", 0.5189, 0.1292, 0.6242], ["O", 0.3684, 0.6508, 0.2309], ["Sr", 0.9806, 0.6792, 0.2927], ["O", 0.1664, 0.2061, 0.8458], ["Al", 0.5363, 0.8537, 0.7365], ["O", 0.3009, 0.632, 0.8492], ["Al", 0.4069, 0.5842, 0.3625], ["Al", 0.2256, 0.2102, 0.1905], ["Sr", 0.397, 0.9787, 0.5519], ["Al", 0.9119, 0.4305, 0.3375], ["O", 0.0365, 0.5046, 0.3672], ["O", 0.9585, 0.7549, 0.4733], ["O", 0.7277, 0.8129, 0.4422], ["O", 0.4062, 0.9126, 0.7517], ["Al", 0.7472, 0.5856, 0.1898], ["Sr", 0.5915, 0.4799, 0.7375], ["O", 0.0794, 0.6434, 0.9061], ["Sr", 0.8923, 0.1176, 0.4765], ["Al", 0.1439, 0.1497, 0.5755], ["O", 0.8828, 0.9551, 0.3272]]}, "run_times": ["r²SCAN and HSE06 on the channel's crystal in our DFT code (8 atoms): 40 s on 16 vCPUs (AMD EPYC).", "melt and quench of the insulator on the channel with PET-MAD, 10 runs (230 atoms): 912 to 2,206 s each on 16 vCPUs (AMD EPYC).", "r²SCAN relaxation of the stack in our DFT code, 10 runs (230 atoms): 194 to 868 s each on 16 vCPUs (AMD EPYC, Intel Xeon).", "melt, quench and vibrations of the glass with PET-MAD, on its energy's gradient, 6 runs (108 atoms): 2,146 to 4,028 s each on 4 vCPUs (AMD EPYC, Intel Xeon).", "r²SCAN relaxation of the glass in our DFT code, 6 runs (108 atoms): 80 to 471 s each on 16 vCPUs (AMD EPYC, Intel Xeon).", "levels of the glass in our DFT code, once with HSE06 and twice with dielectric-dependent PBE0, 6 runs (108 atoms): 180 to 767 s each on 16 vCPUs (AMD EPYC, Intel Xeon)."]}